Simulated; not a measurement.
{"formula": "Y2MnRh3Ge4", "space_group": "P-4m2", "property": "plasma frequency and Fermi velocity", "method": {"name": "r²SCAN", "program": "The DFT code and BoltzTraP2 26.3.1", "known_error": "In our tests on 28 metals, its plasma frequencies missed the measured ones by 13% in the median and were mostly too high, most of all in the magnets Fe and FeSn, at 1.7 and 2.6 times the measured."}, "notes": ["BoltzTraP2 interpolated the bands from 1890 irreducible k-points. The sums over the Fermi surface are at 300 K, without spin–orbit coupling, averaged over magnetic domains. The plasma frequency is Drude's, unscreened. All electrons are taken to have one mean free path λ, which isn't calculated. Correlations that make electrons heavier are left out.", "These are the figures of the magnetic order that is given, and can change much with that order.", "The remaining notes are on the crystal's structure and ground state.", "r²SCAN can give a metal moments that are too large, or that the real one lacks, and can choose the wrong order."], "values": {"plasma_frequency_eV": 2.99, "rms_fermi_velocity_1e5_m_per_s": 3.51, "resistivity_times_mean_free_path_1e-16_ohm_m2": 21.2, "lowest_plasma_frequency_eV": 1.59, "highest_plasma_frequency_eV": 3.49, "resistivity_times_mean_free_path_along_best_axis_1e-16_ohm_m2": 15.8, "resistivity_times_mean_free_path_along_worst_axis_1e-16_ohm_m2": 66.0}, "structure": {"cell": {"a": 4.135, "c": 10.38}, "sites": [["Y", "2g", 0, 0.5, 0.2557], ["Mn", "1a", 0, 0, 0], ["Rh", "1b", 0.5, 0.5, 0], ["Rh", "2g", 0, 0.5, 0.6256], ["Ge", "1c", 0.5, 0.5, 0.5], ["Ge", "1d", 0, 0, 0.5], ["Ge", "2g", 0, 0.5, 0.8591]], "relaxed_in": "r²SCAN", "starting_structure": "a calculated one from the Alexandria database"}, "ground_state": {"method": "r²SCAN", "program": "dft", "energy_above_hull_meV_per_atom": 72, "magnetic_order": "antiferromagnetic"}, "notes_on_the_results": {"notes": ["The plasma frequency is 3.49 eV in the ab plane and 1.59 along c, with a root mean square of 2.99. On their own k-mesh, these sums have 0.49 states per eV and atom at the Fermi level.", "The resistivity times λ is 15.8 × 10⁻¹⁶ Ω m² in the ab plane and 66.0 along c, with a harmonic mean of 21.2."]}, "run_times": {"this_property": ["r²SCAN single point with band energies, 14 runs (20 atoms, 240 k-points, spin-polarised): from 70 s (bands at 51 k-points) to 5.7 min (bands at 320 k-points) on 16 vCPUs (AMD EPYC), summing to 49 min.", "BoltzTraP2, band interpolation and Boltzmann transport, 5 runs (20 atoms, 24 bands): from 4 s (51 irreducible k-points) to 29 s (1,890 irreducible k-points) on 4 vCPUs (AMD EPYC), summing to 49 s.", "Together these used 13 vCPU-hours."]}}